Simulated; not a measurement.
{"formula": "Tl2U3Te6", "space_group": "C2/m", "property": "band gap", "method": {"name": "HSE06, without phonons or spin–orbit coupling", "program": "dft", "known_error": "In our tests HSE06 left no gap in two magnets that are measured to have one of about 1 eV or more."}, "notes": ["The calculation keeps the crystal's symmetry, so it could miss a gap that needs orbitals or charges to order, or atoms to pair.", "The remaining notes are on the crystal's structure and ground state.", "A partly filled 5f shell has several states in r²SCAN, and a calculation can end in one that is up to 0.1 eV per atom above the lowest, with another gap and another ranking of the magnetic orders. In our tests, r²SCAN's volumes for metals with moments on uranium ran from 4% too small to 7% too large.", "DFT can miss strong correlation in the 5f bands of uranium, so the real states at the Fermi level may be quite different.", "r²SCAN+rVV10 can give a metal moments that are too large, or that the real one lacks, and can choose the wrong order."], "caution": "The crystal's structure or ground state is in some doubt; see the notes after the results.", "structure": {"cell": {"a": 7.619, "b": 13.236, "c": 8.565, "beta": 107.23}, "sites": [["Tl", "4g", 0, 0.166, 0], ["U", "2c", 0, 0, 0.5], ["U", "4h", 0, 0.3323, 0.5], ["Te", "4i", 0.2609, 0, 0.2791], ["Te", "8j", 0.2429, 0.1655, 0.7223]], "relaxed_in": "r²SCAN+rVV10", "starting_structure": "a calculated one from the Alexandria database"}, "values": {"band_gap_eV": 0.0}, "ground_state": {"method": "r²SCAN+rVV10", "program": "dft", "energy_above_hull_meV_per_atom": 25, "band_gap_eV": 0.0, "band_gap_with_spin_orbit_eV": 0.0, "magnetic_order": "antiferromagnetic", "kind_of_order_is_decided_in_this_method": false}, "notes_on_the_results": {"notes": ["The remaining notes are on the crystal's structure and ground state.", "The ground state's moments on uranium are the spins alone, without the orbital moments that spin–orbit coupling brings. The real moments on uranium, and their order, may be quite different, and in many such metals they vanish.", "The magnetic order is undecided, since the lowest states are too close to rank with confidence."]}, "run_times": {"this_property": ["HSE06 single point with band energies, 3 runs (22 atoms, 12 k-points, bands at 11 k-points, spin-polarised): 29 to 42 min each on 32 vCPUs (Intel Xeon), summing to 1.8 h.", "PBEsol+U single point, 3 runs (22 atoms, 4 k-points, spin-polarised): 2.6 to 3.2 min each on 4 vCPUs (Intel Xeon), summing to 8.8 min.", "PBEsol+U search for the lowest filling of the orbitals (22 atoms, 4 k-points, spin-polarised, light settings): 4.7 min on 4 vCPUs (Intel Xeon).", "HSE06 single point with band energies, with its SCF unconverged, 2 runs (22 atoms, 12 k-points, bands at 11 k-points, spin-polarised): 7.2 to 9.1 min each on 32 vCPUs (Intel Xeon).", "Together these used 68 vCPU-hours."]}}